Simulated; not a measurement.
{"formula": "Tl2Ba2CaCu2O8", "space_group": "I4/mmm", "property": "sound speeds, the Debye temperature, and rough estimates of the thermal conductivity", "method": {"name": "Christoffel's equation for sound, starting from the crystal as relaxed in optB88-vdW", "program": "VASP 6.6.1", "run_in": "optB88-vdW", "by_quantity": ["Debye temperature, longitudinal speed of sound, transverse speed of sound: optB88-vdW, from the elastic constants"], "in_general": "The elastic constants, from strained cells in the ground state's own method, give the speeds and the Debye temperature. Cahill's model gives the conductivity of a glass, and Slack's formula a rough one for the crystal, with no scattering calculated and the anharmonicity guessed from Poisson's ratio. In our test on 51 measured crystals, with r²SCAN's elastic constants, Slack's was typically off by a factor of 2.6, either way. The ground state's own program gives the stresses. Our own scripts fit the elastic constants to them, and apply the published formulas."}, "structure": {"cell": {"a": 3.866, "c": 30.013}, "sites": [["Tl", "4e", 0, 0, 0.2883], ["Ba", "4e", 0, 0, 0.1172], ["Ca", "2a", 0, 0, 0], ["Cu", "4e", 0, 0, 0.4499], ["O", "4e", 0, 0, 0.2184], ["O", "4e", 0, 0, 0.3563], ["O", "8g", 0, 0.5, 0.0517]], "relaxed_in": "optB88-vdW", "starting_structure": "a calculated one from the Materials Project"}, "values": {"longitudinal_sound_speed_of_a_polycrystal_in_km/s": 4.61, "shear_sound_speed_of_a_polycrystal_in_km/s": 2.55, "Debye_mean_of_the_sound_speeds_in_km/s": 2.83, "highest_sound_speed_in_any_direction_in_km/s": 4.96, "lowest_sound_speed_in_any_direction_in_km/s": 2.35, "acoustic_impedance_of_a_polycrystal_in_MRayl": 33.4, "Debye_temperature_from_the_elastic_constants_in_K": 342, "least_lattice_thermal_conductivity_at_300_K_by_Cahill's_model_in_W/(m_K)": 0.82, "lattice_thermal_conductivity_at_300_K_by_Slack's_formula_in_W/(m_K)": null}, "notes_on_the_results": {"notes": ["Sound, from the elastic constants by VASP's optB88-vdW: in a polycrystal 4.61 km/s lengthwise and 2.55 in shear, from a bulk modulus of 91.5 GPa, a shear modulus of 47.1 GPa and a density of 7.25 g/cm³. Its acoustic impedance is 33.4 MRayl.", "The three waves' speeds in km/s are 4.81, 2.88 and 2.35 along a; 4.36, 2.35 and 2.35 along c. Over all directions they range from 2.35 to 4.96.", "Debye temperature: 342 K, from a mean speed of 2.83 km/s, which is over the single crystal's directions and weights the slowest waves most.", "Cahill's model gives 0.82 W/(m K) at 300 K for the conductivity that its lattice would have as a glass, which is roughly the least that it could have.", "In optB88-vdW it is a metal, whose electrons carry and scatter heat, so Slack's estimate is left out."]}, "run_times": {"this_calculation": ["The learned potential PET-OMat, finite-difference Hessian to precondition DFT's relaxation, 4 runs (15 atoms): 14 to 15 s each on 4 vCPUs (AMD EPYC), summing to 57 s.", "VASP, optB88-vdW relaxation in a fixed cell for the elastic constants, 4 runs (15 atoms, 15×15×15 k-mesh): from 60 min (3 steps) to 3.5 h (4 steps) on 32 vCPUs, summing to 9.1 h.", "Together these used 292 vCPU-hours."]}}